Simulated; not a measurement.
{"formula": "Cu6TaNbS8", "space_group": "P-4m2", "property": "Seebeck coefficient against doping and temperature", "of": {"carriers": "holes"}, "method": {"name": "Boltzmann equation at a constant relaxation time, on r²SCAN's bands with spin–orbit coupling", "program": "The DFT code and BoltzTraP2 26.3.1", "known_error": "In our only tests with gaps over 1 eV in r²SCAN, on three oxides and TiCoSb, whose gaps reach 2.2 eV, it fell short of all 14 measured coefficients, typically by a third."}, "notes": ["BoltzTraP2 interpolated the bands from 92 k-points that symmetry leaves distinct, and misses further points near the edges by about 2 meV.", "Each mass is that of one parabolic band with as many holes and the same conductivity or Seebeck coefficient.", "The values without an axis are for grains of all orientations side by side.", "While one sign of carrier conducts, the coefficient depends on how the relaxation time changes with energy, and not on its length. The second set of values has scattering in proportion to the density of states, which in doped crystals missed measurements by more, nearly always falling short, and sometimes had the wrong sign.", "The highest power factor is sought among the dopings of 10¹⁷ to 10²¹ per cm³ that give the coefficient the carriers' own sign, and leave the Fermi level within 0.5 eV of the gap.", "Doping only moves the Fermi level in the static crystal's bands, which is crude at 10²¹ per cm³. Phonon drag and polarons are left out, and whether the crystal can be so doped or so heated isn't calculated.", "The remaining notes are on the crystal's structure and ground state.", "r²SCAN puts Cu's and Ag's filled d levels too high, so such a compound's gap is typically 0.6 to 1.1 eV too narrow, and can close."], "caution": "Some of these results are doubtful; see the notes after them.", "values": {"net_doping_per_cm3": [1e+18, 1e+19, 1e+20, 1e+21], "seebeck_coefficient_microvolt_per_K": {"300 K": [568, 374, 206, 77], "600 K": [693, 495, 302, 129], "900 K": [750, 552, 356, 169]}, "seebeck_coefficient_with_scattering_by_density_of_states_microvolt_per_K": {"300 K": [445, 253, 107, 31], "600 K": [586, 389, 205, 64], "900 K": [662, 464, 270, 99]}, "seebeck_coefficient_by_axis_microvolt_per_K": {"a": {"300 K": [567, 374, 205, 75], "600 K": [692, 494, 301, 128], "900 K": [750, 551, 355, 169]}, "c": {"300 K": [568, 375, 207, 81], "600 K": [696, 498, 305, 131], "900 K": [752, 554, 357, 170]}}, "conductivity_over_relaxation_time_1e18_per_ohm_m_s": {"300 K": [0.025, 0.25, 2.5, 23], "600 K": [0.023, 0.22, 2.2, 19], "900 K": [0.018, 0.18, 1.7, 15]}, "conductivity_over_relaxation_time_by_axis_1e18_per_ohm_m_s": {"a": {"300 K": [0.025, 0.25, 2.5, 23], "600 K": [0.022, 0.22, 2.2, 19], "900 K": [0.018, 0.17, 1.7, 15]}, "c": {"300 K": [0.025, 0.25, 2.4, 23], "600 K": [0.023, 0.23, 2.2, 20], "900 K": [0.018, 0.18, 1.8, 16]}}, "undoped_seebeck_coefficient_microvolt_per_K": {"900 K": 152}, "undoped_seebeck_coefficient_with_scattering_by_density_of_states_microvolt_per_K": {"900 K": 151}, "undoped_seebeck_coefficient_by_axis_microvolt_per_K": {"a": {"900 K": 150}, "c": {"900 K": 157}}, "undoped_conductivity_over_relaxation_time_1e18_per_ohm_m_s": {"900 K": 0.0001}, "undoped_conductivity_over_relaxation_time_by_axis_1e18_per_ohm_m_s": {"a": {"900 K": 9.9e-05}, "c": {"900 K": 0.0001}}, "undoped_carriers_of_each_sign_per_cm3": {"900 K": 3200000000000000.0}, "fermi_level_below_the_valence_band_top_eV": {"300 K": [-0.09, -0.03, 0.04, 0.17], "600 K": [-0.26, -0.14, -0.02, 0.14], "900 K": [-0.47, -0.29, -0.11, 0.1]}, "conductivity_mass_in_electron_masses": {"300 K": [1.1, 1.1, 1.1, 1.2], "600 K": [1.3, 1.3, 1.3, 1.4], "900 K": [1.6, 1.6, 1.6, 1.9]}, "seebeck_mass_in_electron_masses": {"300 K": [1.8, 1.8, 2.2, 2.7], "600 K": [2.3, 2.4, 2.4, 2.5], "900 K": [2.4, 2.4, 2.4, 2.4]}, "highest_power_factor_over_relaxation_time_1e10_W_per_m_K2_s": {"300 K": 15, "600 K": 34, "900 K": 43}, "doping_at_that_power_factor_per_cm3": {"300 K": 5e+20, "600 K": 7e+20, "900 K": 9e+20}, "seebeck_coefficient_at_that_power_factor_microvolt_per_K": {"300 K": 108, "600 K": 158, "900 K": 178}, "gap_of_these_bands_eV": 1.84}, "structure": {"cell": {"a": 7.763, "c": 5.489}, "sites": [["Cu", "1a", 0, 0, 0], ["Cu", "1b", 0.5, 0.5, 0], ["Cu", "4i", 0.2495, 0.2495, 0.5], ["Ta", "1c", 0.5, 0.5, 0.5], ["Nb", "1d", 0, 0, 0.5], ["S", "4j", 0.243, 0, 0.2569], ["S", "4k", 0.2574, 0.5, 0.2575]], "relaxed_in": "r²SCAN", "starting_structure": "a calculated one from the Materials Project"}, "ground_state": {"method": "r²SCAN", "program": "dft", "energy_above_hull_meV_per_atom": 0, "magnetic_order": "none"}, "notes_on_the_results": {"notes": ["The bands have a gap of 1.84 eV, against a gap of 1.87 eV without spin–orbit coupling.", "Within 0.3 eV of their top, the valence bands have maxima at Z (one valley), at Z (one valley, shared by 2 bands, 0.05 eV lower), at A (one valley, 0.21 eV lower) and at Γ (one valley, 0.30 eV lower). Valleys with a barrier of under 15 meV between them count as one.", "The undoped values hang on the gap, and the coefficient above all on the assumption that electrons and holes have the same relaxation time. At 900 K they hold only for a perfect crystal, since a real one's defects can outnumber so few carriers. At 900 K the coefficient can be tens of μV/K off, since the sums count no state over 18 kT from the Fermi level. At 300 and 600 K the gap is too wide for the sums to give them."]}, "run_times": {"this_property": ["r²SCAN+SOC single point with band energies, 2 runs (16 atoms, 45 k-points): 25 s (bands at 24 k-points) and 96 s (bands at 96 k-points) on 16 vCPUs (AMD EPYC).", "BoltzTraP2, band interpolation and Boltzmann transport (16 atoms, 34 bands, 92 irreducible k-points): 6 s on 4 vCPUs (Intel Xeon).", "BoltzTraP2, band interpolation and search for valleys (16 atoms, 34 bands, 92 irreducible k-points): 2 s on 4 vCPUs (Intel Xeon).", "Together these used 33 vCPU-minutes."]}}